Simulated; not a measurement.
{"formula": "Ti4Ni4Ge7", "space_group": "I4/mmm", "property": "optical response and colour of a metal", "method": {"name": "r²SCAN", "program": "dft", "known_error": "In our tests on 21 metals, its reflectance near 633 nm missed the measured one by 4 percentage points in the median, but by 19 to 28 in copper, TiN and AuAl₂, and in an earlier test by 38 in VN."}, "notes": ["The spectrum is that of independent particles, without local fields or spin–orbit coupling. The free electrons' damping isn't calculated, but taken as 0.1 eV. The transitions between bands are smeared by 0.1 eV, and their lifetimes, which would smooth peaks and dips, are left out.", "A reflectance is a flat surface's at normal incidence, and the colour is that of its mirror reflection in daylight. They and ε are means over polarisations. The film is free-standing and has that mean ε, and the sunlight is AM1.5G. The sphere is far smaller than the wavelength, and a value for a range is a mean over photon energy.", "The lowest plasmon is taken as the first energy at which ε₁ rises through zero with an ε₂ under 2, or under 5 if that zero is sharp. The strongest peak of energy loss can lie far higher. Over 8 eV ε₁ often grazes zero, so the plasmon can be many eV wide, and another zero could have counted. Its energy hasn't been tested against measurement."], "values": {"unscreened_plasma_energy_of_free_electrons_eV": 2.07, "least_unscreened_plasma_energy_over_polarisations_eV": 1.73, "polarisation_of_plasmon_and_onset": "along c", "lowest_plasmon_eV": 19.02, "interband_onset_eV": null, "reflectance_percent": {"450 nm": 46, "550 nm": 47, "633 nm": 49, "650 nm": 50}, "permittivity_at_633_nm": {"ε1": 3.1, "ε2": 17}, "interband_ε2": {"0.5 eV": 62, "0.75 eV": 47, "1 eV": 40, "1.25 eV": 29, "1.5 eV": 24, "2 eV": 17, "3 eV": 16, "5 eV": 14}, "colour_CIELAB": {"L*": 74, "a*": 2, "b*": 1, "C*": 2}, "sunlight_absorbed_by_an_opaque_piece_percent": 46, "daylight_through_a_10_nm_film_percent": 27, "width_of_hyperbolic_range_eV": 0.0, "absorption_of_a_small_sphere_in_water_um2_per_um3": {"400 to 700 nm": 13, "700 to 1350 nm": 5.1}, "mean_interband_ε2_from_800_to_2500_nm": 39}, "structure": {"cell": {"a": 12.853, "c": 5.073}, "sites": [["Ti", "8h", 0.365, 0.365, 0], ["Ti", "8i", 0.1889, 0, 0], ["Ni", "16k", 0.1492, 0.6492, 0.25], ["Ge", "4e", 0, 0, 0.2517], ["Ge", "8h", 0.2019, 0.2019, 0], ["Ge", "8i", 0.4039, 0, 0], ["Ge", "8j", 0.2189, 0.5, 0]], "relaxed_in": "r²SCAN", "starting_structure": "a calculated one from the Materials Project"}, "ground_state": {"method": "r²SCAN", "program": "dft", "energy_above_hull_meV_per_atom": 83, "magnetic_order": "none"}, "notes_on_the_results": {"notes": ["The DFT code found the electrons' ground state again for the spectrum, with its own PAW datasets, at the structure that an earlier build had relaxed. The spectrum's ε₁ includes, at each photon energy, the part from the empty bands above those that are summed, and from the atoms' cores where their datasets allow that.", "The free electrons' plasma energy is 2.07 eV (1.7 across c and 2.6 along c). The plasmon is given for light polarised along c, where the crystal conducts best. That polarisation's ε₁ first rises through zero at 1.14 eV, but with an ε₂ of 24 that is too damped to count as a plasmon. The lowest zero that is sharp, or has little loss, is the plasmon at 19.02 eV.", "For light polarised along c, the ε₂ of the transitions between bands is already over 1 at 0.3 eV, the lowest energy that is looked at, so no onset is given. A clear window, in which it stays under 1 just above the plasmon, is looked for only where the plasmon lies under 5 eV.", "The absorption of a small sphere of it in water has no strong, clear peak between 0.5 and 5 eV, but rises to 36 μm² per μm³ by 5 eV. The sphere's plasmon needs ε₁ near −3.5 and a small ε₂.", "From 0.3 eV, the lowest energy that is looked at, to 1.14 eV, ε₁ is negative for one polarisation and positive for another, and that is the widest of several such stretches. But to count as hyperbolic it has to be larger in size than ε₂ in both, and no such range is 0.05 eV wide. Within that stretch it comes nearest at 0.49 eV, where ε is 22 + 68i across c and −28 + 60i along c."]}, "run_times": {"this_property": ["r²SCAN single point with independent-particle optics (30 atoms, 160 k-points, 211 empty bands, k·p interpolation between 80 of the k-points): 3.4 min on 16 vCPUs (Intel Xeon)."]}}